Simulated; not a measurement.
{"formula": "SrSnBr4", "space_group": "P2/m", "property": "orbital make-up of the electronic states", "method": {"name": "r²SCAN+rVV10, with Löwdin's projections of the states", "program": "our DFT code", "known_error": "In our tests on 61 crystals, our DFT code and VASP agreed within 0.05 eV on a centre and 1 point on a share nine times in ten, but another choice of orbitals often changes a share by 10 to 60% of itself, and typically moves a centre by 0.1 eV, or by 0.3 for an early metal's d and 0.7 for a metal's p."}, "notes": ["Our DFT code projects the states on free atoms' orbitals, made orthogonal by Löwdin's method, and our own script averages over energy, so counts and shares are approximate.", "A shell's centre is the mean energy of the middle 80% of its filled states, over all its element's atoms, and its marks are the means around their 10% and 90% points. Its count includes its share of the bonds, so a formally empty shell has one too.", "Energies are from the valence-band top, and states are counted down to −17 eV. A shell may have gaps between its marks, so its centre is a mean and needn't be a level. Weight in a distant band can pull a mark far out, and the centre too.", "The shares of the highest filled and the lowest empty state are means over any states that are degenerate with them. Those within 0.3 eV can differ, since a flatter band nearby can outweigh that state.", "The rest of the states lies in shells that aren't named, such as most elements' outer s, or in no orbital, as between the atoms. Most metals' empty p shells aren't projected on, so their neighbours' counts and shares take in part of that weight.", "The empty d shell of Sr is projected on for the shares, and not for the counts.", "The d shell of Sr is wide enough to take in part of the neighbours' states, so its weight in the filled states can be too high.", "These states are calculated without spin–orbit coupling, which would split Br 4p and Sn 5p.", "The remaining notes are on the crystal's structure and ground state.", "The gap of a halide in r²SCAN+rVV10 is typically 25 to 35% too narrow, by our tests."], "structure": {"cell": {"a": 6.201, "b": 4.425, "c": 7.695, "beta": 90.26}, "sites": [["Sr", "1a", 0, 0, 0], ["Sn", "1f", 0, 0.5, 0.5], ["Br", "2m", 0.2574, 0, 0.3378], ["Br", "2n", 0.2592, 0.5, 0.8287]], "relaxed_in": "r²SCAN+rVV10", "starting_structure": "a calculated one from the Alexandria database"}, "values": {"filled_shells": {"Sn 5s": {"electrons_per_atom": 2.0, "centre_eV": -4.91, "lower_mark_eV": -6.8, "upper_mark_eV": -0.2}, "Sn 5p": {"electrons_per_atom": 1.4, "centre_eV": null, "lower_mark_eV": null, "upper_mark_eV": -2.4}, "Br 4p": {"electrons_per_atom": 5.5, "centre_eV": -2.22, "lower_mark_eV": -3.4, "upper_mark_eV": -1.2}}, "shares_within_0.3_eV_of_the_valence_band_top_percent": {"Br 4p": 67, "Sn 5s": 29, "Sr 4d": 3, "the rest": 1}, "shares_within_0.3_eV_of_the_conduction_band_bottom_percent": {"Sn 5p": 77, "Br 4p": 11, "Sr 4d": 1, "the rest": 11}, "shares_of_the_highest_filled_state_percent": {"Br 4p": 71, "Sn 5s": 28, "the rest": 1}, "shares_of_the_lowest_empty_state_percent": {"Sn 5p": 79, "Br 4p": 9, "the rest": 11}}, "ground_state": {"method": "r²SCAN+rVV10", "program": "our DFT code", "energy_above_hull_meV_per_atom": 56, "magnetic_order": "none"}, "notes_on_the_results": {"notes": ["Part of Sn 5p lies far down, among the s bands, which pull its lower mark down to −13.9 eV, and can pull its centre too, which comes out at −4.10 eV, so neither is given as a value."]}, "run_times": {"this_property": ["Our DFT code, r²SCAN+rVV10 single point with density of states, 2 runs (6 atoms, 96 k-points, 936-point k-mesh for the density of states): 23 to 51 s each on 16 vCPUs (Intel Xeon).", "Of these, the runs added for the analysis of the shells (methods run: r²SCAN+rVV10) used 6.1 vCPU-minutes.", "Of these, the runs added for the analysis of the band edges (methods run: r²SCAN+rVV10) used 14 vCPU-minutes.", "A calculation may also rest on runs that weren't added for it."]}}